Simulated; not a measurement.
{"formula": "Ba4HfTi3O12", "space_group": "I4mm", "property": "Bader charges", "method": {"name": "r²SCAN, with Bader's analysis of the density", "program": "our DFT code", "known_error": "In our tests on over 100 crystals, our DFT code's and VASP's mean charges of an element differed by 0.01 e in the median, and by about 0.3 e at most, in perchlorates, where our DFT code's match a calculation with all the electrons."}, "notes": ["Sites are numbered by element in the order of the structure's list, and are given only where an element's atoms differ by 0.05 e or more.", "A Bader charge is not an oxidation state: in a salt it's usually smaller, and in an alloy it also counts how the atoms share the space.", "Our own script averages the atoms' charges, and gives any maximum of the density on a bond between two like atoms of a non-metal or metalloid to those atoms.", "The values leave out spin–orbit coupling.", "The remaining notes are on the crystal's structure and ground state.", "The gap in r²SCAN is typically 20 to 30% too narrow, by our tests."], "structure": {"cell": {"a": 8.061, "c": 8.185}, "sites": [["Ba", "8c", 0.2493, 0.2493, 0], ["Hf", "2a", 0, 0, 0.2527], ["Ti", "2a", 0, 0, 0.7507], ["Ti", "4b", 0, 0.5, 0.2377], ["O", "2a", 0, 0, 0.0001], ["O", "2a", 0, 0, 0.5129], ["O", "4b", 0, 0.5, 0.0154], ["O", "8d", 0.2496, 0, 0.7557], ["O", "8d", 0.2574, 0, 0.2584]], "relaxed_in": "r²SCAN", "starting_structure": "an ordered model of a disordered alloy, made by putting other elements into a structure from the Materials Project or the Crystallography Open Database and relaxing it with the learned potential PET-OMat"}, "values": {"mean_charges_e": {"Ba": 1.58, "Hf": 2.65, "Ti": 2.31, "O": -1.32}, "charges_of_unlike_sites_e": {"O1": -1.37, "O2": -1.35, "O3": -1.26, "O4": -1.31, "O5": -1.35}, "mean_basin_volumes_Å3": {"Ba": 20.8, "Hf": 9.7, "Ti": 7.1, "O": 12.6}}, "ground_state": {"method": "r²SCAN", "program": "our DFT code", "energy_above_hull_meV_per_atom": 8, "magnetic_order": "none"}, "run_times": {"this_property": ["Our DFT code, r²SCAN single point with Bader charges (20 atoms, 192 k-points): 45 s on 4 vCPUs (Intel Xeon)."]}}